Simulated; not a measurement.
{"formula": "Ca3BiP", "space_group": "Pmmn", "property": "spin–orbit splittings at the band edges", "method": {"name": "r²SCAN with spin–orbit coupling", "program": "dft", "known_error": "In our tests on 11 semiconductors with no atom heavier than tellurium, r²SCAN's split-off energies were typically 5% under the measured ones (in Carrier and Wei, arXiv:cond-mat/0403409), while its gaps are usually too narrow, and its spin splittings have had only one test against measurement (Sakano et al., arXiv:1205.3005)."}, "notes": ["The bands, and so the gap, were made self-consistent with spin–orbit coupling, with no atom moved.", "The crystal has an inversion, which with time reversal keeps every level twofold, so no band's spins are split.", "Coordinates of k are in the reciprocal axes of the conventional cell.", "The remaining notes are on the crystal's structure and ground state.", "The ground state's two gaps alone don't show whether spin–orbit coupling has inverted the bands.", "Without spin–orbit coupling, the gap in r²SCAN+rVV10 of a compound of Pb, Bi or Po can be far wider than the real one, as it is in PbTe and Bi₂Te₃.", "With spin–orbit coupling a gap in r²SCAN+rVV10 is usually too narrow, unless the bands are inverted, so it needn't be nearer the real one than the gap without."], "caution": "Some of these results are doubtful; see the notes after them.", "values": {"r²SCAN_gap_without_the_coupling_eV": 1.0, "r²SCAN_gap_with_the_coupling_eV": 0.67, "valence_top_at": "zone-boundary point k = (0, 0, 0.5)", "conduction_bottom_at": "Γ", "valence_spin_splitting_meV": 0, "valence_spin_splitting_coefficient_α_eV_Å": 0, "conduction_spin_splitting_meV": 0, "conduction_spin_splitting_coefficient_α_eV_Å": 0}, "structure": {"origin_choice": 2, "cell": {"a": 4.54, "b": 7.121, "c": 9.041}, "sites": [["Ca", "2a", 0.25, 0.25, 0.0764], ["Ca", "4e", 0.25, 0.0077, 0.6569], ["Bi", "2b", 0.25, 0.75, 0.1525], ["P", "2a", 0.25, 0.25, 0.3957]], "relaxed_in": "r²SCAN+rVV10", "starting_structure": "a calculated one from the Alexandria database"}, "ground_state": {"method": "r²SCAN+rVV10", "program": "dft", "energy_above_hull_meV_per_atom": 16, "magnetic_order": "none"}, "notes_on_the_results": {"notes": ["In so narrow a gap the coupling may have inverted the bands, which this calculation doesn't check.", "Without the coupling, neither edge is a threefold level that lies clear of the other bands, so no split-off energy is given.", "The remaining notes are on the crystal's structure and ground state.", "The crystal lies 16 meV per atom above another structure of this formula, one from OQMD in space group Pnma."]}, "run_times": {"this_property": ["r²SCAN single point, 2 runs (10 atoms): 9 s (36 k-points) and 14 s (120 k-points) on 4 vCPUs (AMD EPYC).", "r²SCAN single point with band energies, 3 runs (10 atoms, 36 k-points): from 9 s (bands at 4 k-points) to 22 s (bands at 69 k-points) on 4 vCPUs (AMD EPYC), summing to 41 s.", "r²SCAN+SOC single point with band energies (10 atoms, 36 k-points, with a search for the band edges over many further k-points): 10 s on 16 vCPUs (AMD EPYC).", "Together these used 6.9 vCPU-minutes."]}}